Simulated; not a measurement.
{"formula": "Ba2MnBr6", "space_group": "P2_1/c", "property": "refractive index and optical absorption", "method": {"name": "r²SCAN+U+rVV10 by independent particles, moved to HSE06's gap, without excitons, local fields, phonons or spin–orbit coupling", "program": "dft", "known_error": "We have no test on magnets, and in our tests on 54 other crystals with direct gaps over 1.2 eV, it missed the refractive index measured below the gap by 3% on average."}, "notes": ["In a magnet one shift for all transitions is crude, and those within an ion's own shell, which colour many such crystals, are missing.", "The onsets share the error of HSE06's gap. We have no test on such salts of divalent manganese, and in our tests on ten ionic halides without moments, to which it gave 4 to 6 eV, HSE06 was 1.1 to 2.6 eV narrower than the measured band gap.", "Coordinates of k are in the reciprocal axes of the conventional cell.", "The remaining notes are on the crystal's structure and ground state.", "In our tests on five chlorides and bromides, the gap in r²SCAN with a U was up to 1.5 eV too narrow.", "r²SCAN+U+rVV10 can choose the wrong magnetic order, or give one to a crystal that really has none."], "structure": {"cell": {"a": 6.917, "b": 8.281, "c": 12.081, "beta": 123.49}, "sites": [["Ba", "4e", 0.2873, 0.106, 0.7427], ["Mn", "2a", 0, 0, 0], ["Br", "4e", 0.1621, 0.0194, 0.2555], ["Br", "4e", 0.2101, 0.7032, 0.049], ["Br", "4e", 0.3734, 0.1672, 0.0471]], "relaxed_in": "r²SCAN+U+rVV10 (U = 1.7 eV on Mn)", "starting_structure": "a calculated one from the Alexandria database"}, "values": {"refractive_index_at_long_wavelengths": 1.88, "electronic_permittivity": 3.53, "refractive_index_at_589_nm": 1.92, "refractive_index_at_589_nm_by_polarisation": {"at 13° from a": 1.91, "at 47° from c": 1.92, "along b": 1.93}, "birefringence_at_long_wavelengths": 0.019, "birefringence_at_589_nm": 0.02, "abbe_number": 32, "onset_of_direct_absorption_at_1_per_μm_eV": 5.06, "onset_above_band_gap_eV": 0.35, "onset_of_direct_absorption_at_10_per_μm_eV": 5.79, "direct_absorption_at_589_nm_per_μm": 0, "efficiency_of_an_ideal_solar_cell_0.5_μm_thick_by_direct_absorption_percent": 0.0}, "ground_state": {"method": "r²SCAN+U+rVV10", "program": "dft", "energy_above_hull_meV_per_atom": 5, "magnetic_order": "antiferromagnetic"}, "notes_on_the_results": {"notes": ["Every transition is moved up by 0.69 eV, which makes the least direct gap 4.75 eV, as in HSE06. The band gap in HSE06 is 4.72 eV, and without phonons nothing is absorbed between the two.", "The transition across r²SCAN+U+rVV10's least direct gap, at the zone-boundary point k = (0.5, 0, 0), is forbidden or nearly so: its Kane energy 2|p|²/m is under 0.01 eV. The first transition at that point whose mean Kane energy is 1 eV or more lies 1.46 eV higher.", "Direct absorption that is under 1 per μm, but can still matter in a thick piece, begins at the least direct gap of 4.75 eV.", "Some polarisation reaches 1 per μm at 4.89 eV, and at 5.07 eV all of them do, a spread of 0.18 eV. The first polarisation lies at 18° from c and the last at 7° from c, 25° apart. In between, the strongest absorption falls back to 0.36 per μm, at 5.00 eV.", "Up to 12 eV, the mean ε₂, smoothed by 0.1 eV, has peaks of 6.5 at 7.8 eV and 3.8 at 10.8 eV."]}, "run_times": {"this_property": ["HSE06 single point with band energies (18 atoms, 12 k-points, bands at 6 k-points, spin-polarised): 28 s on 16 vCPUs (AMD EPYC).", "r²SCAN+U+rVV10 single point with independent-particle optics (18 atoms, 72 k-points, 36-point k-mesh for the optics, 207 bands, k·p interpolation between the k-points, spin-polarised): 81 s on 16 vCPUs (AMD EPYC).", "r²SCAN+U+rVV10 single point with independent-particle optics (18 atoms, 72 k-points, 1 k-point for the optics, 78 empty bands, spin-polarised): 75 s on 16 vCPUs (AMD EPYC).", "Together these used 49 vCPU-minutes."]}}